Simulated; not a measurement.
{"formula": "AgGaO(SeO4)", "space_group": "C2/c", "property": "electric field gradients and quadrupole couplings", "method": {"name": "r²SCAN", "program": "dft", "known_error": "In our tests on 74 crystals, 83 quadrupole couplings of various elements lay typically 10% from the measured ones, and within 25% four times in five, though small ones can be far off."}, "notes": ["The gradients are for atoms at rest. Vzz is the tensor's principal value of largest size. A coupling is the size of eQVzz/h, for the isotope's tabulated quadrupole moment Q (Stone, IAEA, INDC(NDS)-0833, 2021). A site's number counts its element's sites in the structure's order.", "The remaining notes are on the crystal's structure and ground state.", "r²SCAN puts Cu's and Ag's filled d levels too high, so such a compound's gap is typically 0.8 to 1.5 eV too narrow, and can close."], "caution": "Some of these results are doubtful; see the notes after them.", "structure": {"cell": {"a": 6.947, "b": 9.039, "c": 6.822, "beta": 112.84}, "sites": [["Ag", "4e", 0, 0.3259, 0.25], ["Ga", "4a", 0, 0, 0], ["Se", "4e", 0, 0.6802, 0.25], ["O", "4e", 0, 0.066, 0.25], ["O", "8f", 0.1053, 0.2142, 0.6194], ["O", "8f", 0.1775, 0.4274, 0.9231]], "relaxed_in": "r²SCAN", "starting_structure": "a calculated one from the Alexandria database"}, "values": {"sites": {"Ag": {"Vzz_1e21_V_per_m2": -6.22, "asymmetry": 0.9}, "Ga": {"Vzz_1e21_V_per_m2": -21.2, "asymmetry": 0.18, "Vzz_axis": "towards a neighbouring O", "isotope": "69Ga", "quadrupole_coupling_size_MHz": 87.6, "highest_NQR_line_MHz": 44.0}, "Se": {"Vzz_1e21_V_per_m2": 2.64, "asymmetry": 0.06}, "O1": {"Vzz_1e21_V_per_m2": 11.4, "asymmetry": 0.59, "isotope": "17O", "quadrupole_coupling_size_MHz": 7.08, "highest_NQR_line_MHz": 2.0}, "O2": {"Vzz_1e21_V_per_m2": 17.4, "asymmetry": 0.14, "isotope": "17O", "quadrupole_coupling_size_MHz": 10.8, "highest_NQR_line_MHz": 3.22}, "O3": {"Vzz_1e21_V_per_m2": 17.9, "asymmetry": 0.07, "isotope": "17O", "quadrupole_coupling_size_MHz": 11.1, "highest_NQR_line_MHz": 3.31}}}, "ground_state": {"method": "r²SCAN", "program": "dft", "energy_above_hull_meV_per_atom": 62, "magnetic_order": "none"}, "notes_on_the_results": {"notes": ["By Löwdin's projections, Ga's p orbital along the axis of Vzz holds 0.45 electrons, and the two across it 0.41 each on average. These counts move charge from anions to cations, so they compare only between sites with like neighbours, and to about 0.03 electron. In our tests an imbalance of under 0.2 electron followed the gradient poorly.", "Where the asymmetry is near 1, Vzz's sign and axis say little."]}, "run_times": {"this_property": ["r²SCAN single point with electric field gradients (16 atoms, 192 k-points): 5 s on 16 vCPUs (AMD EPYC).", "r²SCAN single point (16 atoms, 192 k-points): 11 s on 16 vCPUs (AMD EPYC).", "Together these used 4.3 vCPU-minutes."]}}